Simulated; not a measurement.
{"formula": "Nb4Mo3Cr", "space_group": "P4/mmm", "property": "electric field gradients and quadrupole couplings", "method": {"name": "r²SCAN", "program": "dft", "known_error": "In our tests on 74 crystals, none a known magnet or with a U, 83 quadrupole couplings lay typically 10% from the measured ones, but small ones can be far off, and in four salts with nearly degenerate d orbitals Fe's Mössbauer splittings were mostly 1.6 to 3 times too large."}, "notes": ["The gradients are those of the magnetic state, whose order, uneven filling of the orbitals or slight distortion can give a site a gradient or an asymmetry that the structure's symmetry forbids. An NQR line leaves out the hyperfine field of that order, which would split it.", "The remaining notes are on the crystal's structure and ground state.", "r²SCAN puts the magnetic metals Cr, Fe and Co too low in energy beside many of their compounds, so one that has been made can seem unstable, most of all where that element is among its competing phases.", "r²SCAN can give a metal moments that are too large, or that the real one lacks, and can choose the wrong order."], "caution": "Some of these results are doubtful; see the notes after them.", "structure": {"cell": {"a": 3.194, "c": 12.77}, "sites": [["Nb", "2g", 0, 0, 0.1269], ["Nb", "2g", 0, 0, 0.3793], ["Mo", "1c", 0.5, 0.5, 0], ["Mo", "2h", 0.5, 0.5, 0.2535], ["Cr", "1d", 0.5, 0.5, 0.5]], "relaxed_in": "r²SCAN", "starting_structure": "a calculated one from the Alexandria database"}, "values": {"sites": null}, "ground_state": {"method": "r²SCAN", "program": "dft", "energy_above_hull_meV_per_atom": 68, "magnetic_order": "antiferromagnetic"}, "notes_on_the_results": {"notes": ["The gradients are for atoms at rest. Vzz is the tensor's principal value of largest size, in 10²¹ V/m², and η its asymmetry. C_Q is the size of eQVzz/h, for ⁹³Nb, which has spin 9/2 and Q = −320 mb (Stone, IAEA, INDC(NDS)-0833, 2021). A site's number counts its element's sites in the structure's order. None is given as a value, since a gradient at Nb didn't settle.", "At Nb1, Vzz = +0.27 along c and η = 0, so ⁹³Nb has C_Q = 2.10 MHz and its highest NQR line at 0.351 MHz.", "The gradient at Nb2 didn't settle, since its Vzz of about −0.13 changes by 0.04 on a coarser mesh of k-points.", "By Löwdin's projections, Nb1's d orbitals hold 4.27 electrons, and dxy + dx²−y² − (dxz + dyz)/2 − dz² is 0.00, with z along the axis of Vzz. These counts move charge from anions to cations, so they compare only between sites with like neighbours, and to about 0.03 electron. A positive imbalance makes Vzz more positive, but uneven p orbitals, which aren't counted, often outweigh it.", "Vzz at other sites: Mo1 +0.56, Mo2 +0.15, Cr −1.05. Vzz at Mo is unsure, since it changes much with the k-points.", "At another element's site that isn't called unsure, a coarser mesh of k-points may change the gradient by up to a quarter, or by 0.04 × 10²¹ V/m² where it is small."]}, "run_times": {"this_property": ["r²SCAN single point with electric field gradients, 2 runs (16 atoms, spin-polarised): 46 s (324 k-points) and 66 s (784 k-points) on 16 vCPUs (AMD EPYC).", "r²SCAN single point (16 atoms, 338 k-points, spin-polarised): 48 s on 16 vCPUs (AMD EPYC).", "Together these used 43 vCPU-minutes."]}}